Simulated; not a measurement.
{"formula": "TbScO3", "space_group": "Pnma", "property": "each d shell's own U and V, and the gap and moments with them", "method": {"name": "linear response for U and V in r²SCAN, starting from the crystal as relaxed in r²SCAN", "program": "dft", "settings": {"element": "Sc"}, "run_in": "r²SCAN+U+V", "as_run": ["The DFT code calculated U and V by linear response in r²SCAN, without spin and with no atom moved, and repeated that until they were self-consistent."], "by_quantity": ["band gap: r²SCAN with its own U and V"], "in_general": "U, the repulsion within a d shell, and V, that with the ligands' p shells, come from their occupations' response to shifted levels, self-consistently in r²SCAN, on the ground state's structure and magnetic order. A U belongs to its functional and orbitals, here the 2+ ions'. Gaps missed measured ones by 0.4 eV on average in chlorides, bromides and chalcogenides, and 1 in oxides. MnF₂'s is over 3 eV too narrow. The DFT code calculates the states, their responses and each U and V. Our own scripts take means, gaps and orbitals' shares from its outputs, and the middle of any V that it gives only as a range.", "caveats": ["U and V are calculated, but the orbitals on which they act were chosen here partly for giving gaps nearer to some measured ones, perhaps including this crystal's.", "Our PAW files hold the 4f electrons of Tb in the core, as those of a trivalent ion, so its 4f moments and levels are left out unless a method treats that shell by name."]}, "notes": ["The DFT code calculated U and V by linear response in r²SCAN, without spin and with no atom moved, and repeated that until they were self-consistent."], "structure": {"cell": {"a": 5.726, "b": 7.915, "c": 5.434}, "sites": [["Tb", "4c", 0.063, 0.25, 0.4802], ["Sc", "4a", 0, 0, 0], ["O", "4c", 0.4464, 0.25, 0.627], ["O", "8d", 0.1945, 0.5664, 0.6919]], "relaxed_in": "r²SCAN", "starting_structure": "a measured one from the Crystallography Open Database"}, "values": {"mean_U_by_linear_response_in_r²SCAN_in_eV": 4.56, "mean_V_to_the_ligands_by_linear_response_in_r²SCAN_in_eV": 0.85, "band_gap_by_r²SCAN+U+V_in_eV": 5.89, "band_gap_by_r²SCAN+U_with_its_own_U_and_no_V_in_eV": 5.8, "largest_moment_of_an_atom_by_r²SCAN+U+V_in_μB": 0}, "notes_on_the_results": {"notes": ["U: Sc 4.56 eV. V: Sc–O 0.85 eV at 2.08 Å and 0.83 eV at 2.12 Å, with 0.88 eV at lengths between.", "Raising the d levels of one Sc atom drives electrons out of its shell at 0.160 per eV with the potential held, and at 0.0959 once the other electrons have responded. U is roughly the difference of those two rates' reciprocals.", "Occupations of the natural d orbitals, out of 1: Sc, 1.08 electrons, 0.17 × 2, 0.06 × 3 of each spin.", "Band gap: U and V give 5.89 eV, the same U alone gives 5.80 eV, and plain r²SCAN gives 5.07 eV.", "Within 0.3 eV of the k-mesh's band edges, the valence band is 96% O p, and the conduction band 36% Sc d, 6% O p and 58% other orbitals. Here d is counted on the 2+ ions' orbitals, and the other orbitals are all the rest, such as s bands and the other cations' empty shells."]}, "run_times": {"this_calculation": ["r²SCAN+U+V self-consistent Hubbard parameters by DFPT with ground states and bands (20 atoms, 8 k-points, 4-point q-mesh): 5.2 min on 16 vCPUs (Intel Xeon)."]}}